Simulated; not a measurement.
{"formula": "SrGe4O9", "space_group": "P321", "property": "relaxed structure and formation energy", "method": {"name": "r²SCAN", "program": "dft", "known_error": "On oxides and halides in our tests, it missed measured formation enthalpies by 0.07 eV per atom and volumes by 1% on average. Its competing phases and elements may have used one too. Put on one zero, their energies agreed within 0.13 meV per atom in nine of ten, but about one magnetic run in fifty ended in another state."}, "notes": ["A learned potential took the relaxation's first steps, and DFT finished it. No distortion of lower symmetry was looked for, except any that an order of spins or orbitals brings, so the crystal may be unstable against one.", "The hull is built from a list of measured and predicted phases of these elements, in the same method. Most of those were relaxed by a learned potential and then loosely by DFT, which in a few left the potential's cell as it was.", "A label such as Ge1 counts that element's sites, in the structure's order.", "The formation energy is relative to fcc Sr (ferromagnetic in r²SCAN, unlike the real metal; the moments lower that metal by about 8 meV per Sr atom), diamond Ge and O₂ molecules.", "Our list of phases has no other structure of this formula, so none was compared.", "The gap in r²SCAN is typically 20 to 30% too narrow, by our tests."], "structure": {"cell": {"a": 11.376, "c": 4.77}, "sites": [["Sr", "3e", 0.3273, 0, 0], ["Ge", "1a", 0, 0, 0], ["Ge", "2d", "1/3", "2/3", 0.1077], ["Ge", "3f", 0.8204, 0, 0.5], ["Ge", "6g", 0.1499, 0.659, 0.6008], ["O", "3f", 0.5111, 0, 0.5], ["O", "6g", 0.0608, 0.1545, 0.237], ["O", "6g", 0.1101, 0.785, 0.7057], ["O", "6g", 0.1799, 0.5776, 0.8787], ["O", "6g", 0.2499, 0.5106, 0.3287]], "relaxed_in": "r²SCAN", "before_relaxation": {"source": "a measured one from the Crystallography Open Database", "space_group": "P321", "cell": {"a": 11.344, "c": 4.75}, "sites": [["Sr", "3e", 0.328, 0, 0], ["Ge", "1a", 0, 0, 0], ["Ge", "2d", "1/3", "2/3", 0.1076], ["Ge", "3f", 0.8209, 0, 0.5], ["Ge", "6g", 0.1498, 0.659, 0.601], ["O", "3f", 0.5112, 0, 0.5], ["O", "6g", 0.0616, 0.1546, 0.2364], ["O", "6g", 0.111, 0.7855, 0.7051], ["O", "6g", 0.18, 0.5778, 0.8755], ["O", "6g", 0.2496, 0.5102, 0.3278]]}}, "values": {"formation_energy_eV_per_atom": -2.076, "energy_above_hull_meV_per_atom": 0, "cohesive_energy_eV_per_atom": 5.14, "band_gap_eV": 4.05, "gap_is_direct": true, "least_direct_gap_eV": 4.05, "density_g_per_cm3": 4.87, "volume_Å3_per_atom": 12.73, "magnetic_order": "none", "dimensions_of_bonding": 3, "is_polar": false, "nearest_neighbours_Å": {"Ge–O": 1.74, "Sr–O": 2.61}, "neighbours": {"Sr": "10 O at 2.61 to 3.17 Å", "Ge1": "6 O at 1.91 Å [GeO₆ octahedron, angles 84 to 100°]", "Ge2": "6 O at 1.87 Å [GeO₆ octahedron, angles 85 to 94°]", "Ge3 and Ge4": "4 O at 1.74 to 1.79 Å [GeO₄, with angles of 93 to 127°]", "O1": "2 Ge at 1.76 Å (124° apart) and 2 Sr at 3.17 Å", "O2, O3 and O4": "2 Ge at 1.75 to 1.91 Å (118 to 122° apart) and 1 Sr at 2.61 to 2.83 Å", "O5": "2 Ge at 1.74 and 1.87 Å (119° apart) and 1 Sr at 2.99 Å"}, "shortest_distances_of_other_pairs_Å": {"Ge–Ge": 3.11, "Sr–Ge": 3.72}, "lowest_mixture_of_other_formulas": [{"formula": "GeO2", "space_group": "P4_2/mnm", "share_of_atoms": 0.643, "formation_energy_eV_per_atom": -1.818, "structure_is_from": "the Materials Project"}, {"formula": "SrGeO3", "space_group": "P-1", "share_of_atoms": 0.357, "formation_energy_eV_per_atom": -2.521, "structure_is_from": "the Materials Project"}], "energy_above_that_mixture_meV_per_atom": -7}, "measured": ["Measured at 293 K: a = 11.344 Å and c = 4.750 Å (Nishi, Acta Crystallographica C, 1996; COD 2005540). The relaxed volume is 1.0% larger. In the measured cell, the relaxed fractional coordinates put every atom within 0.02 Å of its measured place.", "Measured: volume 12.60 Å³/atom (293 K, diffraction)."], "notes_on_the_results": {"notes": ["Through its 10 O, Sr shares edges with 5 Ge, and corners with 2 Sr and 10 Ge. Through their 6 O, Ge1 and Ge2 each share edges with 3 Sr, and corners with 6 Ge (Ge–O–Ge 118 to 122°). Through its 4 O, Ge3 shares corners with 4 Sr and 4 Ge (Ge–O–Ge 118 to 121°). Through its 4 O, Ge4 shares an edge with 1 Sr, and corners with 3 Sr and 4 Ge (Ge–O–Ge 119 to 124°).", "The relaxed crystal is itself among the listed phases, one from the Materials Project, and the Materials Project or the COD lists a sample in its space group.", "No moments survive from a start with parallel spins.", "The band gap is direct, at Γ. The valence bands are as high at a point near k = (0, 0, 0.33), to within 0.01 eV. Here k is in the reciprocal axes of the conventional cell."]}, "run_times": {"relaxation_and_ground_state": ["The learned potential PET-MAD, first guess at the structure, which DFT may not use (42 atoms): 15 s on 4 vCPUs (AMD EPYC).", "r²SCAN single point (42 atoms, 20 k-points, spin-polarised): 29 s on 4 vCPUs (AMD EPYC).", "r²SCAN single point (42 atoms, 96 k-points): 16 s on 16 vCPUs (AMD EPYC).", "r²SCAN relaxation (42 atoms, 20 k-points, 5 steps): 11 s on 16 vCPUs (AMD EPYC).", "r²SCAN single point with band energies, 2 runs (42 atoms, 20 k-points): 17 s (bands at 24 k-points) and 23 s (bands at 43 k-points) on 16 vCPUs (AMD EPYC).", "Together these used 21 vCPU-minutes."]}}